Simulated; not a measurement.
{"fragment": "CH3CH2OH", "formula": "C2H6O", "covered_by": "CH3*, 6 in the cell, or 5.9 a nm²", "face": "Ru(0001)", "about": "Part of a network of reactions for the thermal atomic layer deposition of Ru on itself. The slab was cut from the crystal at rev-vdW-DF2's lattice (a = 2.711, c = 4.276 Å), and is 6.4 Å thick, with its lowest 50% of atoms held. In rev-vdW-DF2's tests of this slab with Cl, CO and an adatom, a finer k-mesh than the energies' moved an energy of adsorption by up to 0.01 eV (0.5%), a wider cell (where the site was the same) by 0.01 eV (0.6%), and more held layers by 0.07 eV (3.3%), where the percentages are of those energies' mean size.", "method": "Plane-wave PAW DFT in our DFT code. rev-vdW-DF2 made the structures and vibrations, from starts that learned potentials proposed, and r²SCAN+rVV10, optB88-vdW and RPBE are single points on those structures. optB88-vdW is close kin to rev-vdW-DF2, so their agreement shows little. RPBE has no dispersion, so it binds large fragments too weakly, to the slab and to each other. A star marks what is adsorbed. Energies are electronic, with no zero-point energy unless they say so. PET-MAD ran with D3 dispersion. The slab is Ru64, with its lowest 32 atoms held, in a cell of 1.02 nm² by 25 Å, with a dipole correction. Its k-mesh is 2×2 shifted for structures and 3×3 shifted for energies, which are extrapolated from a Gaussian smearing of 0.2 eV. Each energy had a search for lower electronic states. rev-vdW-DF2's also tested for a magnet, and the other methods have spin only where it found one. In a bond or a structure the slab's atoms are marked (s) and the layer's (l), and z is from the slab's highest atom under the layer alone. Atoms count as bonded within 1.22 times the sum of their covalent radii plus 0.1 Å, and hollows of different stacking aren't told apart. Wavenumbers are with the slab held still, so by the reduced mass the stretch of a bond to one of its atoms is too low, by up to about half where that atom is much the lighter. The layer is held still too, so the stretch of a heavy atom's bond to one of its light atoms can be several times too low. The layer's copies are spectators, and whatever the equation names is added to them. Every structure has that same count, which stay whole on the slab but are arranged anew, and its energy is taken against the layer alone, as its own search arranged it, which needn't be the lowest way. What is added can squeeze the spectators into the rest of a small cell, which can cost more than on a wide face at this coverage. Only a metal atom that is added, bare or in a complex, may bond to spectators, and not if one of its ligands is their like. Any other bond to one counts as another species, and so as another step. Whether such a layer would form, or last at a process's temperature, isn't tested here.", "the_layer_alone_in_rev-vdW-DF2": {"copies_by_their_bonds": {"C to 3 Ru": 4, "C to 2 Ru": 2}}, "known_errors": ["Against 9 binding energies of H, O and small molecules on Ru, Rh and Ir, derived from measurements, the mean absolute error was 0.33 eV (29% of the mean size) in rev-vdW-DF2, 0.49 (43%) in r²SCAN+rVV10, 0.33 (29%) in optB88-vdW and 0.29 (25%) in RPBE. In rev-vdW-DF2, all of them were too strong. RPBE's error is mostly that of NH₃ and two alkanes, which it binds too weakly or not at all. In rev-vdW-DF2, 7 differences between them of over 0.2 eV (0.61 on average) were 25% off, and 100% had the right sign. So rev-vdW-DF2 missed our pass mark (0.2 eV and 25%, with differences under 50% off and 85% right in sign). Trends between faces are barely tested. No measured case had a halogen, a precursor or a large ligand, or was on Mo or a compound.", "That check is of clean faces. Among spectators only two values were checked, water's binding among O on Ru and CO's barrier to burning among O on Rh (with 0.44 of a layer, against the measured 0.5), and the mean absolute error was 0.18 eV (20% of the mean size) in rev-vdW-DF2, 0.33 (37%) in r²SCAN+rVV10, 0.18 (21%) in optB88-vdW and 0.27 (30%) in RPBE. These are too few for a pass.", "A lower arrangement may exist. A fragment that is no step's reactant has seldom had such a start.", "Of 161 random states and tops on covered faces, a search twice as long from another seed found one lower by over 0.1 eV for 29 (18%), by 1.12 eV at most, and only a higher one for 25. It found one for 1 of the 2 that had none.", "In 14 random cases with no spin in the narrower cells, VASP's r²SCAN+rVV10 gave the saddles' heights over their two ends within 0.008 eV of this program's on average (1.0% of their mean size), and 0.04 eV at worst."], "search": "The learned potential PET-MAD relaxed 72 starts, and then 32 changes to the lowest. Another learned potential relaxed the lowest again. DFT relaxed 5 of the proposed structures.", "reaction": "CH3CH2OH(g) → CH3CH2OH*", "its_energy_eV": {"covered": {"rev-vdW-DF2": -0.48, "r²SCAN+rVV10": -0.56, "optB88-vdW": -0.69, "RPBE": 0.29, "range": "0.98 eV, 194% of their mean size (0.21 eV without RPBE)", "signs": "differ, but only by RPBE's"}, "clean": {"rev-vdW-DF2": -0.83, "r²SCAN+rVV10": -1.02, "optB88-vdW": -0.88, "RPBE": -0.03}}, "rise_from_the_clean_face_eV": {"rev-vdW-DF2": 0.36, "r²SCAN+rVV10": 0.45, "optB88-vdW": 0.19, "RPBE": 0.32, "range": "0.26 eV, 79% of their mean size (0.26 eV without RPBE)", "signs": "agree"}, "in_rev-vdW-DF2": {"bonded": "no bond to the slab", "bonded_on_the_clean_face": "O to 1 Ru", "bonds_to_the_slab_Å": "none, and the nearest contact is 2.40 Å", "own_bonds_Å": {"C1–H2": 1.1, "C1–H3": 1.1, "C1–H4": 1.1, "C1–C5": 1.51, "C5–H6": 1.1, "C5–H7": 1.1, "C5–O8": 1.45, "O8–H9": 0.99}, "bader_charge_e": -0.02, "bader_charges_e": {"C1": 0.03, "H2": 0.01, "H3": 0.01, "H4": 0.0, "C5": 0.46, "H6": 0.0, "H7": 0.0, "O8": -1.06, "H9": 0.53}, "work_function_eV": {"the_layer_alone": 3.84, "with_it": 3.7}, "wavenumbers_cm-1": "62 81 99 116 136 176 276 384 473 787 848 999 1035 1124 1192 1246 1345 1377 1421 1437 1456 2917 2927 2957 3001 3021 3381", "to_the_nearest_spectators_Å": ["H6–H(l) 1.95", "H9–H(l) 2.13", "H3–H(l) 2.20"], "structure_Å": "C1 0.00 0.00 3.74; H2 -0.59 0.48 4.53; H3 -0.62 -0.06 2.83; H4 0.25 -1.02 4.05; C5 1.25 0.80 3.46; H6 1.00 1.84 3.19; H7 1.92 0.82 4.33; O8 1.95 0.17 2.36; H9 2.74 0.72 2.12; H(l) 0.12 3.16 2.06; H(l) 4.74 -0.02 2.14; H(l) -2.48 -1.21 2.57"}, "notes": ["CH3CH2OH* is bound differently on the clean face (O to 1 Ru), so the two faces' values are of unlike states."], "run_times": ["a search for a fragment's layers with the learned potential PET-MAD (120 atoms): 2,572 s on 16 vCPUs (AMD EPYC).", "anneals by molecular dynamics, and relaxations with a learned potential, and not DFT (88 atoms): 100 s on one shared H100.", "relaxations with a learned potential, and not DFT, 2 runs (88 to 97 atoms): 2 to 3 s each on one shared H100.", "rev-vdW-DF2 relaxation of a slab in our DFT code, 9 runs (88 to 97 atoms): 51 to 323 s each on 16 vCPUs (AMD EPYC, Intel Xeon).", "rev-vdW-DF2 single point on a slab in our DFT code, with a search for lower electronic states, 5 runs (88 to 97 atoms): 25 to 683 s each on 16 vCPUs (AMD EPYC, Intel Xeon).", "a search for a fragment's poses with the learned potential PET-MAD (73 atoms): 153 s on 16 vCPUs (AMD EPYC).", "a search for a fragment's poses among spectators with the learned potential PET-MAD (97 atoms): 643 s on 16 vCPUs (Intel Xeon).", "r²SCAN+rVV10 single point on a slab in our DFT code, with a search for lower electronic states, 2 runs (88 to 97 atoms): 154 to 369 s each on 16 vCPUs (AMD EPYC, Intel Xeon).", "optB88-vdW single point on a slab in our DFT code, with a search for lower electronic states, 2 runs (88 to 97 atoms): 70 to 72 s each on 16 vCPUs (AMD EPYC).", "RPBE single point on a slab in our DFT code, with a search for lower electronic states, 2 runs (88 to 97 atoms): 59 to 67 s each on 16 vCPUs (AMD EPYC).", "rev-vdW-DF2 force constants of an adsorbate by finite differences in our DFT code, 2 runs (97 atoms): 414 to 609 s each on 16 vCPUs (AMD EPYC, Intel Xeon)."]}